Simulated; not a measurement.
{"formula": "Cd3ZnTe4", "space_group": "P-43m", "property": "point defect", "of": {"defect": "Li on Zn's site"}, "method": {"name": "HSE06 supercell at one k-point, with the atoms relaxed from where r²SCAN+rVV10 left them after a search in PBEsol, and corrected for its size, with r²SCAN+rVV10's changes of energy in a larger supercell of 96 atoms", "program": "VASP 6.6.1, with our DFT code for the band gap and the permittivities, and pydefect 0.10.1 for the correction", "known_error": "Only two deep acceptors' levels were checked, which were 0.06 and 0.13 eV deeper than measured; those tests had no larger supercell and no relaxation in the hybrid."}, "notes": ["Charges from +1 to −1 were calculated, in a supercell of 48 atoms whose images lie 11.1 Å apart. There, at one mean-value k-point, away from Γ, VASP relaxed nine defect structures with PBEsol, and then, with r²SCAN+rVV10, the best at each charge that the defect held. A relaxation stops, often at its first step in the second functional, once it is predicted to gain under 4 meV more in the first or 8 meV in the second, and that gain is counted. One that runs out of steps may have up to 50 meV left. The size correction (after Kumagai and Oba) uses a static permittivity of 10.5.", "Only the nearest neighbours are listed, so longer bonds may be left out.", "A shallow level's depth isn't the hybrid's own, since the model takes its mass and permittivity from the study in r²SCAN.", "The remaining notes are on the crystal's structure and ground state.", "The gap in r²SCAN+rVV10 is typically 20 to 30% too narrow, by our tests.", "With spin–orbit coupling a gap in r²SCAN+rVV10 is usually too narrow, so it needn't be nearer the real one than the gap without."], "structure": {"cell": {"a": 6.406}, "sites": [["Cd", "3c", 0, 0.5, 0.5], ["Zn", "1a", 0, 0, 0], ["Te", "4e", 0.2393, 0.2393, 0.2393]], "relaxed_in": "r²SCAN+rVV10", "starting_structure": "an ordered model of a disordered alloy, made by putting other elements into a structure from the Materials Project or the Crystallography Open Database and relaxing it with the learned potential PET-OMat"}, "values": {"host_band_gap_eV": 1.71, "stable_charges": [0, -1], "transition_levels": [{"charges": "0/-1", "above_valence_band_eV": 0.08, "below_conduction_band_eV": 1.63, "kind": "shallow acceptor"}]}, "ground_state": {"method": "r²SCAN+rVV10", "program": "our DFT code", "energy_above_hull_meV_per_atom": 8, "magnetic_order": "none"}, "notes_on_the_results": {"notes": ["VASP then relaxed the perfect cell and three of the defect's structures in HSE06, on the same lattice but without dispersion forces. The perfect cell's atoms moved by up to 0.01 Å, which gained 0.01 eV, and the defect's structures were given the same moves beforehand. The valence-band top is the perfect cell's highest level, moved by r²SCAN's step from its k-point to the true top, and the gap of 1.7 eV is HSE06's by our DFT code. These values leave out spin–orbit coupling, which narrows the ground state's gap by 0.26 eV.", "With r²SCAN+rVV10, VASP also relaxed the states that are stable or nearly so in a larger supercell, of 96 atoms whose images lie 15.7 Å apart, and corrected them likewise. That changed their energies by 0.00 eV at −1. HSE06 wasn't run in that cell, and its energies at those charges are given the same changes.", "As the Fermi level rises through the gap, the defect's charge goes from 0 to −1. (0/−1) is shallow: no deeper state of its hole was found, and a hydrogen-like model with a calculated band mass of 0.64 free-electron masses binds it by roughly 0.079 eV. No positive state was found to be stable in the gap (though the crossing (+1/−1) lies only 0.12 eV inside the valence band).", "Counting from the valence-band top, the study from r²SCAN+rVV10's energies, in the same gap, has (0/−1) shallow, about 0.079 eV from the valence-band top by a hydrogen-like model.", "At a charge of −1, it has 4 Te at 2.71 Å, where Zn had 4 Te at 2.67 Å.", "At a charge of +1 it can rearrange, but the best such structure that was found misses being stable by 0.31 eV where it comes nearest: it has 4 Te at 2.58 to 2.76 Å, where Zn had 4 Te at 2.67 Å, and lies 0.6 Å off the site, and 2 Te atoms have moved 0.8 Å off their sites, and two Te have formed a bond of 2.79 Å.", "The defect's own relaxation in HSE06 gained 0.03 eV at +1, 0.01 eV at 0 and 0.01 eV at −1."]}, "run_times": {"this_property": ["Our DFT code, r²SCAN single point, 2 runs (8 atoms): 6 s (32 k-points) and 8 s (128 k-points) on 4 vCPUs (AMD EPYC).", "Our DFT code, r²SCAN single point with band energies, 3 runs (8 atoms): from 8 s (32 k-points, bands at 19 k-points) to 10 s (5×5×5 k-mesh, bands at 4 k-points) on 4 vCPUs (AMD EPYC), summing to 26 s.", "Our DFT code, HSE06 single point with band energies (8 atoms, 54 k-points, bands at 1 k-point): 37 s on 16 vCPUs (AMD EPYC).", "Our DFT code, r²SCAN DFPT Γ-point phonons, permittivity and Born charges with their ground state (8 atoms, 5×5×5 k-mesh, 7×7×7 k-mesh for the density and further k-points of its own for the field's response): 77 s on 16 vCPUs (AMD EPYC).", "pydefect, finite-size charge corrections, 12 runs: 2 to 3 s each on 4 vCPUs, summing to 27 s.", "Its runs, timed or not, include those on the perfect crystal, and the semilocal search for the defect's structures."]}}